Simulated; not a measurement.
{"formula": "RuSn2", "space_group": "I4/mcm", "property": "plasma frequency and Fermi velocity", "method": {"name": "r²SCAN", "program": "The DFT code and BoltzTraP2 26.3.1", "known_error": "In our tests on 28 metals, its plasma frequencies missed the measured ones by 13% in the median and were mostly too high, most of all in the magnets Fe and FeSn, at 1.7 and 2.6 times the measured."}, "notes": ["BoltzTraP2 interpolated the bands from 405 irreducible k-points. The sums over the Fermi surface are at 300 K, without spin–orbit coupling. The plasma frequency is Drude's, unscreened. All electrons are taken to have one mean free path λ, which isn't calculated. Correlations that make electrons heavier are left out."], "structure": {"cell": {"a": 6.378, "c": 5.774}, "sites": [["Ru", "4a", 0, 0, 0.25], ["Sn", "8h", 0.1632, 0.6632, 0]], "relaxed_in": "r²SCAN", "starting_structure": "a calculated one from the Materials Project"}, "values": {"plasma_frequency_eV": 5.39, "rms_fermi_velocity_1e5_m_per_s": 6.45, "resistivity_times_mean_free_path_1e-16_ohm_m2": 11.4, "lowest_plasma_frequency_eV": 4.65, "highest_plasma_frequency_eV": 5.73, "resistivity_times_mean_free_path_along_best_axis_1e-16_ohm_m2": 10.5, "resistivity_times_mean_free_path_along_worst_axis_1e-16_ohm_m2": 13.7}, "ground_state": {"method": "r²SCAN", "program": "dft", "energy_above_hull_meV_per_atom": 68, "magnetic_order": "none"}, "notes_on_the_results": {"notes": ["The plasma frequency is 5.73 eV in the ab plane and 4.65 along c, with a root mean square of 5.39.", "The resistivity times λ is 10.5 × 10⁻¹⁶ Ω m² in the ab plane and 13.7 along c, with a harmonic mean of 11.4."]}, "run_times": {"this_property": ["r²SCAN single point with band energies, 2 runs (6 atoms, 360 k-points): 11 s (bands at 75 k-points) and 24 s (bands at 163 k-points) on 4 vCPUs.", "r²SCAN single point with band energies, 3 runs (6 atoms, 360 k-points): from 5 s (bands at 405 k-points) to 21 s (bands at 320 k-points) on 16 vCPUs, summing to 31 s.", "BoltzTraP2, band interpolation and Boltzmann transport, 3 runs (6 atoms, 5 bands): from 8 s (75 irreducible k-points) to 9 s (163 irreducible k-points) on 4 vCPUs (AMD EPYC), summing to 25 s.", "Together these used 12 vCPU-minutes."]}}